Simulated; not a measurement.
{"formula": "Ag3SbCl2F6", "space_group": "C2/m", "property": "Mössbauer parameters", "of": {"nucleus": "121Sb"}, "method": {"name": "r²SCAN", "program": "dft", "known_error": "In our tests its isomer shifts missed 16 measured ones by 0.5 mm/s on average, and its quadrupole couplings missed 83 measured ones of various elements, three of them Sb's, by 10% in the median."}, "notes": ["The parameters are for atoms at rest. Velocities are for the γ ray of 37.13 keV. The coupling is eQVzz, for the ground level's tabulated quadrupole moment Q of −543 mb (Stone, IAEA, INDC(NDS)-0833, 2021).", "The isomer shift is against InSb, from the density at the nucleus by a straight line that is fitted to the measured shifts of 16 sites. In our tests that line put InSb itself at +0.47 mm/s, and not at zero. How well it ranks similar crystals hasn't been tested.", "Spin–orbit coupling is left out, which can move the gradients at and beside Sb. In our tests it moved some heavy elements' by next to nothing, and Bi's in Bi₂Se₃ by over half.", "The remaining notes are on the crystal's structure and ground state.", "r²SCAN puts Cu's and Ag's filled d levels too high, so such a compound's gap is typically 1 to 2 eV too narrow, and can close."], "structure": {"cell": {"a": 13.509, "b": 6.952, "c": 4.694, "beta": 93.95}, "sites": [["Ag", "2a", 0, 0, 0], ["Ag", "4f", 0.25, 0.25, 0.5], ["Sb", "2d", 0, 0.5, 0.5], ["Cl", "4i", 0.1814, 0, 0.1702], ["F", "4i", 0.3912, 0, 0.7342], ["F", "8j", 0.0643, 0.3042, 0.7266]], "relaxed_in": "r²SCAN", "starting_structure": "a calculated one from the Alexandria database"}, "values": {"sites": {"Sb": {"isomer_shift_mm_per_s": 9.62, "quadrupole_coupling_mm_per_s": -0.91, "Vzz_1e21_V_per_m2": 2.08, "asymmetry": 0.24, "Vzz_axis": "at 49° to its shortest bond (to F)"}}}, "ground_state": {"method": "r²SCAN", "program": "dft", "energy_above_hull_meV_per_atom": 11, "magnetic_order": "none"}, "notes_on_the_results": {"notes": ["By Löwdin's projections, Sb's valence shell holds 0.89 s and 1.48 p electrons, of which the p orbital along the axis of Vzz holds 0.48 electrons, and the two across it 0.50 each on average. These counts move charge from anions to cations, so they compare only between sites with like neighbours, and to about 0.03 electron. In our tests an imbalance of under 0.2 electron followed the gradient poorly. In a few test crystals an s electron was worth about −19 mm/s of shift, and a p electron +1."]}, "run_times": {"this_property": ["r²SCAN single point with electric field gradients (12 atoms, 192 k-points): 25 s on 4 vCPUs (Intel Xeon).", "r²SCAN single point (12 atoms, 192 k-points): 37 s on 4 vCPUs (Intel Xeon).", "Together these used 4.1 vCPU-minutes."]}}